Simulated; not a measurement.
{"material": "amorphous Mg₀.₇Ga₀.₃O₁.₁₅ on 3C-SiC", "family": "amorphous insulators on silicon, germanium and other cubic channels", "design": {"channel": "3C-SiC", "host": "Mg", "guest": "Ga", "share": 0.3, "nitrogen": 0}, "what": "one periodic stack of amorphous Mg₀.₇Ga₀.₃O₁.₁₅ and 3C-SiC(001), with two interfaces", "formula": "Ga14Mg33C60O74Si70", "method": "A stack is periodic, with two abrupt interfaces on 3C-SiC(001), and has no native oxide, interlayer, hydrogen or fixed charge. Both of the channel's faces end in Si. The insulator has just enough extra anions to take the electrons of the faces' cut bonds. The insulator was melted and quenched between the faces by the learned potential PET-MAD, with every mass set to 25 u, under restraints that keep the channel whole, its back bonds free of anions, the anions apart and the film unpolarised. Then r²SCAN relaxed it for up to about eight steps at one k-point, with the channel's inner planes held, and lined up the two sides by the potentials at their atoms. The insulator's edges are medians over 6 cells of the glass alone, which PET-MAD quenched and r²SCAN relaxed. They are from PBE0 with 1/ε∞ of exact exchange, in one snapshot of PET-MAD's zero-point and 300 K vibrations. The channel's edges are HSE06's at r²SCAN's lattice, with the valence edge raised as spin–orbit coupling raises r²SCAN's. The code is our DFT code, but for the channel's lattice and spin–orbit shift and the glass's ε∞, which are VASP's.", "check_against_measurements": {"summary": "This method failed its check, against internal photoemission from one group on 12 channels and photoemission from seven groups on silicon. Between channels, a change in the insulator's conduction edge over the channel's valence edge was 0.68 eV off (root mean square), where 0.5 was allowed and predicting no change gives 0.70. A change of insulator was 0.69 eV off for electrons, against 0.64, and 0.87 for holes, against 0.92. Without silica, both were about twice as far off as predicting no change. Against internal photoemission, the conduction edges of insulators other than silica lay 0.5 eV too low on silicon, on average, and 0.5 eV too high on germanium. Barriers for holes were 0.7 eV too high on average, and Al₂O₃'s and HfO₂'s on silicon 0.9 to 2.3 eV too high. Nine of the alloy channels weren't compared, SiGe among them. The channel's gap, which the barrier for electrons subtracts, is unchecked, as are the density, the permittivity and the bonds.", "properties": {}}, "caveats": ["The potential feels no long-range field, and it sets where the ions near the interface end up, and so the interface's dipole. Melting eight pairs again in r²SCAN moved their mean barriers by up to 0.7 eV, and the standard errors leave that out.", "A stack has a gap if r²SCAN gives it over 0.3 eV at its one k-point. The others are averaged in, and the mean is unsound if they are the majority.", "By our own rule, a cell is partly crystallised if its cations' strongest Bragg peak is over half a perfect crystal's. Glassy ones have 0.15 to 0.4 of it, and some lie between.", "The hybrid's gaps of these glasses can miss those of real films by about 2 eV either way. Silica's is 9.9 eV against a measured 8.9 (Afanas'ev and Stesmans, 2000)."], "this_stack": {"electron_barrier_ev": 1.321, "hole_barrier_ev": 1.802, "r2scan_gap_at_one_k_point_ev": 2.477}, "mean_of_all_stacks": {"electron_barrier_ev": 2.11, "hole_barrier_ev": 1.013, "percent_with_a_gap": 100.0}, "partly_crystallised": false, "strongest_bragg_peak_of_the_cations": 0.301, "mean_atom_of_the_channel_faces": {"bonds_to_insulator_anions": 2.1, "bonds_to_insulator_cations": 0.15, "bonds_along_the_face": 0.0, "share_with_under_four_bonds": 0.0}, "largest_force_left_ev_angstrom": 0.091, "quench_ps": 14.4, "structure_from_learned_potential": {"lattice_angstrom": [[8.708, 4.354, 0.0], [-4.354, 8.708, 0.0], [0.0, 0.0, 29.385]], "sites_fractional": [["Si", 0.0029, 0.9849, 0.4577], ["Si", 0.2988, 0.0997, 0.4392], ["Si", 0.1737, 0.3803, 0.4481], ["Si", 0.5083, 0.5212, 0.4471], ["Si", 0.4196, 0.8202, 0.4484], ["Si", 0.7044, 0.9065, 0.4375], ["Si", 0.5942, 0.2156, 0.4554], ["Si", 0.8928, 0.2923, 0.4379], ["Si", 0.7981, 0.5998, 0.4371], ["Si", 0.0781, 0.6789, 0.45], ["C", 0.2432, 0.2508, 0.407], ["C", 0.3528, 0.9494, 0.4066], ["C", 0.4468, 0.6606, 0.4103], ["C", 0.5426, 0.358, 0.4127], ["C", 0.645, 0.0614, 0.4084], ["C", 0.7501, 0.7516, 0.4035], ["C", 0.8472, 0.4469, 0.4038], ["C", 0.9544, 0.139, 0.409], ["C", 0.0539, 0.8423, 0.4141], ["C", 0.1472, 0.541, 0.4115], ["Si", 0.0965, 0.1959, 0.3701], ["Si", 0.1992, 0.8961, 0.3723], ["Si", 0.2975, 0.6002, 0.3727], ["Si", 0.3978, 0.3032, 0.372], ["Si", 0.5017, 0.0038, 0.3702], ["Si", 0.5973, 0.7016, 0.3692], ["Si", 0.6936, 0.3985, 0.3702], ["Si", 0.7998, 0.0999, 0.3715], ["Si", 0.9051, 0.8015, 0.3706], ["Si", 0.0005, 0.498, 0.3695], ["C", 0.15, 0.05, 0.3334], ["C", 0.45, 0.15, 0.3334], ["C", 0.35, 0.45, 0.3334], ["C", 0.65, 0.55, 0.3334], ["C", 0.55, 0.85, 0.3334], ["C", 0.85, 0.95, 0.3334], ["C", 0.75, 0.25, 0.3334], ["C", 0.05, 0.35, 0.3334], ["C", 0.95, 0.65, 0.3334], ["C", 0.25, 0.75, 0.3334], ["Si", 0.0, 0.0, 0.2963], ["Si", 0.3, 0.1, 0.2963], ["Si", 0.2, 0.4, 0.2963], ["Si", 0.5, 0.5, 0.2963], ["Si", 0.4, 0.8, 0.2963], ["Si", 0.7, 0.9, 0.2963], ["Si", 0.6, 0.2, 0.2963], ["Si", 0.9, 0.3, 0.2963], ["Si", 0.8, 0.6, 0.2963], ["Si", 0.1, 0.7, 0.2963], ["C", 0.25, 0.25, 0.2593], ["C", 0.35, 0.95, 0.2593], ["C", 0.45, 0.65, 0.2593], ["C", 0.55, 0.35, 0.2593], ["C", 0.65, 0.05, 0.2593], ["C", 0.75, 0.75, 0.2593], ["C", 0.85, 0.45, 0.2593], ["C", 0.95, 0.15, 0.2593], ["C", 0.05, 0.85, 0.2593], ["C", 0.15, 0.55, 0.2593], ["Si", 0.1, 0.2, 0.2223], ["Si", 0.2, 0.9, 0.2223], ["Si", 0.3, 0.6, 0.2223], ["Si", 0.4, 0.3, 0.2223], ["Si", 0.5, 1.0, 0.2223], ["Si", 0.6, 0.7, 0.2223], ["Si", 0.7, 0.4, 0.2223], ["Si", 0.8, 0.1, 0.2223], ["Si", 0.9, 0.8, 0.2223], ["Si", 1.0, 0.5, 0.2223], ["C", 0.15, 0.05, 0.1852], ["C", 0.45, 0.15, 0.1852], ["C", 0.35, 0.45, 0.1852], ["C", 0.65, 0.55, 0.1852], ["C", 0.55, 0.85, 0.1852], ["C", 0.85, 0.95, 0.1852], ["C", 0.75, 0.25, 0.1852], ["C", 0.05, 0.35, 0.1852], ["C", 0.95, 0.65, 0.1852], ["C", 0.25, 0.75, 0.1852], ["Si", 0.0, 0.0, 0.1482], ["Si", 0.3, 0.1, 0.1482], ["Si", 0.2, 0.4, 0.1482], ["Si", 0.5, 0.5, 0.1482], ["Si", 0.4, 0.8, 0.1482], ["Si", 0.7, 0.9, 0.1482], ["Si", 0.6, 0.2, 0.1482], ["Si", 0.9, 0.3, 0.1482], ["Si", 0.8, 0.6, 0.1482], ["Si", 0.1, 0.7, 0.1482], ["C", 0.25, 0.25, 0.1111], ["C", 0.35, 0.95, 0.1111], ["C", 0.45, 0.65, 0.1111], ["C", 0.55, 0.35, 0.1111], ["C", 0.65, 0.05, 0.1111], ["C", 0.75, 0.75, 0.1111], ["C", 0.85, 0.45, 0.1111], ["C", 0.95, 0.15, 0.1111], ["C", 0.05, 0.85, 0.1111], ["C", 0.15, 0.55, 0.1111], ["Si", 0.1011, 0.2025, 0.0765], ["Si", 0.1991, 0.898, 0.0749], ["Si", 0.2998, 0.6018, 0.0712], ["Si", 0.4003, 0.3047, 0.0756], ["Si", 0.4991, 0.9973, 0.0756], ["Si", 0.5993, 0.6987, 0.0716], ["Si", 0.7016, 0.4018, 0.075], ["Si", 0.7984, 0.0985, 0.0765], ["Si", 0.8971, 0.7979, 0.0733], ["Si", 0.0036, 0.5021, 0.0731], ["C", 0.1472, 0.0515, 0.0412], ["C", 0.4515, 0.1521, 0.0421], ["C", 0.3562, 0.4502, 0.034], ["C", 0.6575, 0.5464, 0.0335], ["C", 0.5402, 0.8498, 0.0347], ["C", 0.8404, 0.9505, 0.0379], ["C", 0.7526, 0.2488, 0.0407], ["C", 0.0596, 0.3493, 0.0375], ["C", 0.9515, 0.6509, 0.033], ["C", 0.2442, 0.7549, 0.0324], ["Si", 0.9926, 0.014, 0.0067], ["Si", 0.2998, 0.1051, 0.0089], ["Si", 0.2131, 0.3806, 0.9975], ["Si", 0.5149, 0.4803, 0.9961], ["Si", 0.384, 0.8229, 0.9935], ["Si", 0.6841, 0.9171, 0.0001], ["Si", 0.6006, 0.2006, 0.0068], ["Si", 0.9072, 0.2869, 0.0065], ["Si", 0.8141, 0.5746, 0.9952], ["Si", 0.0874, 0.7296, 0.9942], ["Mg", 0.7459, 0.6179, 0.6053], ["Mg", 0.5911, 0.1984, 0.7506], ["Ga", 0.9961, 0.3116, 0.8281], ["O", 0.3512, 0.9846, 0.9758], ["O", 0.0312, 0.8843, 0.9752], ["Ga", 0.3336, 0.1824, 0.7095], ["Mg", 0.9847, 0.8324, 0.9066], ["O", 0.3672, 0.7696, 0.9427], ["Ga", 0.5691, 0.8557, 0.6763], ["O", 0.6793, 0.1578, 0.8786], ["O", 0.2538, 0.3725, 0.4965], ["O", 0.4792, 0.3074, 0.697], ["O", 0.0734, 0.2328, 0.6372], ["O", 0.7418, 0.7632, 0.6658], ["Mg", 0.1051, 0.5559, 0.8119], ["O", 0.8333, 0.9494, 0.4679], ["O", 0.8686, 0.4192, 0.9761], ["O", 0.5789, 0.85, 0.4692], ["O", 0.1474, 0.9369, 0.8855], ["O", 0.9229, 0.6391, 0.471], ["O", 0.5091, 0.569, 0.9514], ["Mg", 0.3071, 0.5974, 0.9149], ["O", 0.8944, 0.7541, 0.5836], ["O", 0.8632, 0.0185, 0.6146], ["O", 0.8216, 0.6298, 0.9432], ["O", 0.6672, 0.5537, 0.468], ["O", 0.0292, 0.3583, 0.8864], ["O", 0.3767, 0.0639, 0.5558], ["O", 0.3707, 0.1591, 0.873], ["Mg", 0.5333, 0.8674, 0.5379], ["O", 0.1303, 0.9498, 0.5946], ["Mg", 0.7415, 0.1244, 0.6544], ["Mg", 0.2598, 0.8716, 0.6399], ["Mg", 0.4577, 0.6635, 0.6073], ["Mg", 0.8598, 0.4047, 0.7296], ["O", 0.1969, 0.9059, 0.7829], ["Mg", 0.6431, 0.6757, 0.915], ["Mg", 0.9392, 0.8552, 0.6443], ["O", 0.1009, 0.4914, 0.5676], ["Ga", 0.156, 0.8208, 0.8381], ["O", 0.5025, 0.899, 0.868], ["Mg", 0.6171, 0.5022, 0.5313], ["O", 0.4393, 0.5378, 0.4979], ["O", 0.1681, 0.0608, 0.4723], ["O", 0.5555, 0.3268, 0.9746], ["Ga", 0.4521, 0.0676, 0.6112], ["O", 0.5693, 0.5318, 0.6437], ["Ga", 0.7993, 0.6638, 0.7157], ["O", 0.9206, 0.1972, 0.5495], ["O", 0.6869, 0.0114, 0.5448], ["O", 0.3527, 0.8387, 0.4978], ["Ga", 0.5032, 0.3597, 0.6339], ["O", 0.3993, 0.4502, 0.8722], ["O", 0.2584, 0.4879, 0.6734], ["Ga", 0.2693, 0.5447, 0.5326], ["Ga", 0.8043, 0.0795, 0.8388], ["Ga", 0.013, 0.1615, 0.6927], ["O", 0.6325, 0.0193, 0.6983], ["Mg", 0.8134, 0.7582, 0.8274], ["O", 0.4374, 0.7498, 0.7025], ["Mg", 0.3856, 0.2489, 0.53], ["O", 0.833, 0.227, 0.7046], ["O", 0.0929, 0.6747, 0.9427], ["O", 0.7648, 0.2466, 0.469], ["O", 0.1119, 0.7756, 0.6732], ["O", 0.6847, 0.0519, 0.7901], ["Ga", 0.723, 0.2123, 0.551], ["Mg", 0.6535, 0.9763, 0.9055], ["Mg", 0.5333, 0.2956, 0.8757], ["O", 0.1563, 0.6681, 0.4983], ["O", 0.4335, 0.1453, 0.4687], ["Mg", 0.3813, 0.3826, 0.8017], ["O", 0.6838, 0.8368, 0.9533], ["Mg", 0.3385, 0.9627, 0.9024], ["O", 0.268, 0.6722, 0.8474], ["O", 0.3364, 0.0628, 0.6615], ["O", 0.9491, 0.1497, 0.9774], ["Mg", 0.2206, 0.952, 0.5315], ["O", 0.3704, 0.3625, 0.5887], ["O", 0.1549, 0.2003, 0.7302], ["O", 0.6636, 0.6307, 0.8484], ["O", 0.4247, 0.5657, 0.7754], ["O", 0.1361, 0.6498, 0.7542], ["O", 0.6026, 0.6829, 0.5623], ["Mg", 0.0785, 0.7025, 0.5633], ["Mg", 0.9896, 0.5105, 0.9233], ["Mg", 0.2374, 0.3157, 0.8855], ["O", 0.9721, 0.1307, 0.8142], ["Mg", 0.0533, 0.8375, 0.739], ["O", 0.8233, 0.9142, 0.8715], ["Mg", 0.1897, 0.3957, 0.6192], ["O", 0.9595, 0.9825, 0.7033], ["O", 0.2812, 0.6852, 0.5799], ["Mg", 0.5, 0.0614, 0.8266], ["Mg", 0.4621, 0.6335, 0.8372], ["O", 0.601, 0.1994, 0.6127], ["O", 0.9363, 0.5476, 0.6911], ["O", 0.9004, 0.4392, 0.7952], ["O", 0.2547, 0.2291, 0.9765], ["Ga", 0.1225, 0.5941, 0.6937], ["Mg", 0.3207, 0.7321, 0.7576], ["O", 0.0168, 0.9244, 0.5147], ["Mg", 0.9531, 0.3936, 0.5385], ["O", 0.6443, 0.0689, 0.9765], ["Ga", 0.0216, 0.107, 0.5938], ["O", 0.1844, 0.3448, 0.8139], ["O", 0.1989, 0.4548, 0.9496], ["Mg", 0.7889, 0.979, 0.7396], ["O", 0.577, 0.3222, 0.8067], ["O", 0.5783, 0.2837, 0.5136], ["O", 0.8489, 0.7901, 0.7602], ["O", 0.4807, 0.8754, 0.6192], ["O", 0.6914, 0.5249, 0.737], ["O", 0.3942, 0.1425, 0.7693], ["Ga", 0.851, 0.9176, 0.5506], ["O", 0.9988, 0.7037, 0.8479], ["Mg", 0.4907, 0.5373, 0.7107], ["Mg", 0.6943, 0.4816, 0.8032], ["Mg", 0.1899, 0.1186, 0.792], ["O", 0.0165, 0.3516, 0.4711], ["O", 0.7683, 0.4241, 0.5663]]}, "structure_after_r2scan": {"lattice_angstrom": [[8.708, 4.354, 0.0], [-4.354, 8.708, 0.0], [0.0, 0.0, 29.385]], "sites_fractional": [["Si", 0.0037, 0.9829, 0.457], ["Si", 0.2989, 0.0979, 0.4387], ["Si", 0.1756, 0.3781, 0.4478], ["Si", 0.5096, 0.519, 0.4466], ["Si", 0.4187, 0.8179, 0.4464], ["Si", 0.7044, 0.9058, 0.4365], ["Si", 0.5958, 0.2138, 0.4542], ["Si", 0.8952, 0.2928, 0.4373], ["Si", 0.799, 0.5997, 0.4365], ["Si", 0.0798, 0.678, 0.4497], ["C", 0.2439, 0.2492, 0.4066], ["C", 0.353, 0.9489, 0.4056], ["C", 0.4475, 0.6585, 0.4096], ["C", 0.5433, 0.3572, 0.4122], ["C", 0.645, 0.0603, 0.4076], ["C", 0.75, 0.7507, 0.403], ["C", 0.8482, 0.4472, 0.4034], ["C", 0.9557, 0.1397, 0.4083], ["C", 0.0554, 0.841, 0.4136], ["C", 0.1485, 0.5398, 0.4112], ["Si", 0.0971, 0.196, 0.3701], ["Si", 0.1993, 0.8959, 0.3722], ["Si", 0.2978, 0.5994, 0.3727], ["Si", 0.3981, 0.3025, 0.372], ["Si", 0.5017, 0.0035, 0.3699], ["Si", 0.5977, 0.7012, 0.3691], ["Si", 0.6942, 0.3986, 0.3703], ["Si", 0.8004, 0.1, 0.3716], ["Si", 0.9055, 0.801, 0.3708], ["Si", 0.0011, 0.4979, 0.3696], ["C", 0.15, 0.05, 0.3334], ["C", 0.45, 0.15, 0.3334], ["C", 0.35, 0.45, 0.3334], ["C", 0.65, 0.55, 0.3334], ["C", 0.55, 0.85, 0.3334], ["C", 0.85, 0.95, 0.3334], ["C", 0.75, 0.25, 0.3334], ["C", 0.05, 0.35, 0.3334], ["C", 0.95, 0.65, 0.3334], ["C", 0.25, 0.75, 0.3334], ["Si", 0.0, 0.0, 0.2963], ["Si", 0.3, 0.1, 0.2963], ["Si", 0.2, 0.4, 0.2963], ["Si", 0.5, 0.5, 0.2963], ["Si", 0.4, 0.8, 0.2963], ["Si", 0.7, 0.9, 0.2963], ["Si", 0.6, 0.2, 0.2963], ["Si", 0.9, 0.3, 0.2963], ["Si", 0.8, 0.6, 0.2963], ["Si", 0.1, 0.7, 0.2963], ["C", 0.25, 0.25, 0.2593], ["C", 0.35, 0.95, 0.2593], ["C", 0.45, 0.65, 0.2593], ["C", 0.55, 0.35, 0.2593], ["C", 0.65, 0.05, 0.2593], ["C", 0.75, 0.75, 0.2593], ["C", 0.85, 0.45, 0.2593], ["C", 0.95, 0.15, 0.2593], ["C", 0.05, 0.85, 0.2593], ["C", 0.15, 0.55, 0.2593], ["Si", 0.1, 0.2, 0.2223], ["Si", 0.2, 0.9, 0.2223], ["Si", 0.3, 0.6, 0.2223], ["Si", 0.4, 0.3, 0.2223], ["Si", 0.5, 1.0, 0.2223], ["Si", 0.6, 0.7, 0.2223], ["Si", 0.7, 0.4, 0.2223], ["Si", 0.8, 0.1, 0.2223], ["Si", 0.9, 0.8, 0.2223], ["Si", 1.0, 0.5, 0.2223], ["C", 0.15, 0.05, 0.1852], ["C", 0.45, 0.15, 0.1852], ["C", 0.35, 0.45, 0.1852], ["C", 0.65, 0.55, 0.1852], ["C", 0.55, 0.85, 0.1852], ["C", 0.85, 0.95, 0.1852], ["C", 0.75, 0.25, 0.1852], ["C", 0.05, 0.35, 0.1852], ["C", 0.95, 0.65, 0.1852], ["C", 0.25, 0.75, 0.1852], ["Si", 0.0, 0.0, 0.1482], ["Si", 0.3, 0.1, 0.1482], ["Si", 0.2, 0.4, 0.1482], ["Si", 0.5, 0.5, 0.1482], ["Si", 0.4, 0.8, 0.1482], ["Si", 0.7, 0.9, 0.1482], ["Si", 0.6, 0.2, 0.1482], ["Si", 0.9, 0.3, 0.1482], ["Si", 0.8, 0.6, 0.1482], ["Si", 0.1, 0.7, 0.1482], ["C", 0.25, 0.25, 0.1111], ["C", 0.35, 0.95, 0.1111], ["C", 0.45, 0.65, 0.1111], ["C", 0.55, 0.35, 0.1111], ["C", 0.65, 0.05, 0.1111], ["C", 0.75, 0.75, 0.1111], ["C", 0.85, 0.45, 0.1111], ["C", 0.95, 0.15, 0.1111], ["C", 0.05, 0.85, 0.1111], ["C", 0.15, 0.55, 0.1111], ["Si", 0.1017, 0.2027, 0.0761], ["Si", 0.1991, 0.8985, 0.0747], ["Si", 0.3004, 0.6012, 0.0709], ["Si", 0.4008, 0.3045, 0.0751], ["Si", 0.499, 0.9977, 0.0754], ["Si", 0.6002, 0.6977, 0.0714], ["Si", 0.7021, 0.4022, 0.0742], ["Si", 0.7988, 0.0995, 0.0765], ["Si", 0.8979, 0.7977, 0.0731], ["Si", 0.003, 0.5022, 0.0723], ["C", 0.1484, 0.052, 0.0408], ["C", 0.4515, 0.152, 0.0415], ["C", 0.3581, 0.4504, 0.0331], ["C", 0.6587, 0.5465, 0.0324], ["C", 0.5421, 0.8494, 0.035], ["C", 0.8437, 0.9521, 0.0388], ["C", 0.7528, 0.2485, 0.0401], ["C", 0.0604, 0.3492, 0.0367], ["C", 0.9501, 0.6514, 0.032], ["C", 0.2448, 0.7546, 0.0328], ["Si", 0.9943, 0.0136, 0.0063], ["Si", 0.3002, 0.1047, 0.0079], ["Si", 0.2153, 0.3809, 0.9966], ["Si", 0.5184, 0.4809, 0.9942], ["Si", 0.3854, 0.8213, 0.9945], ["Si", 0.6896, 0.9161, 0.002], ["Si", 0.6008, 0.1999, 0.0062], ["Si", 0.9075, 0.2868, 0.0055], ["Si", 0.8137, 0.576, 0.9918], ["Si", 0.0887, 0.7285, 0.9943], ["Mg", 0.7479, 0.6158, 0.6053], ["Mg", 0.6086, 0.1855, 0.7522], ["Ga", 0.0123, 0.2965, 0.8295], ["O", 0.3513, 0.9817, 0.9757], ["O", 0.0353, 0.8846, 0.9747], ["Ga", 0.3473, 0.1855, 0.7099], ["Mg", 0.0048, 0.8284, 0.9064], ["O", 0.3709, 0.7645, 0.9439], ["Ga", 0.5794, 0.8469, 0.682], ["O", 0.7119, 0.1565, 0.8813], ["O", 0.2589, 0.3664, 0.4956], ["O", 0.498, 0.3003, 0.6962], ["O", 0.0714, 0.2298, 0.6365], ["O", 0.7515, 0.757, 0.6672], ["Mg", 0.1198, 0.54, 0.8092], ["O", 0.8348, 0.95, 0.4653], ["O", 0.8713, 0.4184, 0.9747], ["O", 0.5771, 0.8502, 0.4673], ["O", 0.1684, 0.9296, 0.8841], ["O", 0.9237, 0.6404, 0.4696], ["O", 0.5192, 0.5675, 0.9485], ["Mg", 0.3288, 0.5876, 0.9155], ["O", 0.9026, 0.7473, 0.5846], ["O", 0.8655, 0.01, 0.6147], ["O", 0.8213, 0.6219, 0.9386], ["O", 0.6682, 0.5529, 0.4671], ["O", 0.0419, 0.349, 0.887], ["O", 0.3945, 0.0432, 0.5552], ["O", 0.3949, 0.1467, 0.8737], ["Mg", 0.5287, 0.8671, 0.5355], ["O", 0.1365, 0.9564, 0.593], ["Mg", 0.75, 0.1208, 0.6561], ["Mg", 0.2588, 0.8879, 0.6406], ["Mg", 0.4597, 0.6644, 0.6083], ["Mg", 0.8822, 0.3975, 0.7289], ["O", 0.2085, 0.9009, 0.7823], ["Mg", 0.6449, 0.6948, 0.911], ["Mg", 0.9422, 0.8475, 0.6458], ["O", 0.1078, 0.48, 0.5668], ["Ga", 0.1752, 0.8119, 0.8371], ["O", 0.5364, 0.8913, 0.8766], ["Mg", 0.6205, 0.5093, 0.5316], ["O", 0.4429, 0.5327, 0.4974], ["O", 0.169, 0.0574, 0.4717], ["O", 0.5572, 0.3251, 0.9731], ["Ga", 0.4625, 0.0596, 0.6121], ["O", 0.5731, 0.528, 0.6428], ["Ga", 0.8127, 0.6558, 0.7165], ["O", 0.9141, 0.1969, 0.5501], ["O", 0.691, 0.9982, 0.5438], ["O", 0.3495, 0.8324, 0.4952], ["Ga", 0.5099, 0.3544, 0.6334], ["O", 0.4103, 0.4324, 0.8734], ["O", 0.2691, 0.4797, 0.6698], ["Ga", 0.2725, 0.5399, 0.5307], ["Ga", 0.8209, 0.0677, 0.8395], ["Ga", 0.0257, 0.1533, 0.6927], ["O", 0.6461, 0.0143, 0.7004], ["Mg", 0.8341, 0.7449, 0.8278], ["O", 0.4729, 0.7349, 0.7154], ["Mg", 0.3909, 0.237, 0.53], ["O", 0.8464, 0.2186, 0.7057], ["O", 0.0947, 0.672, 0.943], ["O", 0.7648, 0.2458, 0.4665], ["O", 0.1242, 0.7697, 0.6705], ["O", 0.6971, 0.037, 0.792], ["Ga", 0.7198, 0.1933, 0.5508], ["Mg", 0.684, 0.9809, 0.9107], ["Mg", 0.5554, 0.2842, 0.8785], ["O", 0.1546, 0.663, 0.4985], ["O", 0.4348, 0.1429, 0.4676], ["Mg", 0.3976, 0.3407, 0.8022], ["O", 0.7096, 0.8341, 0.9564], ["Mg", 0.3589, 0.9522, 0.9044], ["O", 0.3031, 0.6736, 0.8397], ["O", 0.3391, 0.0741, 0.6598], ["O", 0.9489, 0.1483, 0.9766], ["Mg", 0.2211, 0.9427, 0.5308], ["O", 0.3776, 0.3437, 0.5885], ["O", 0.1675, 0.1968, 0.7295], ["O", 0.6785, 0.6192, 0.8454], ["O", 0.4268, 0.5213, 0.7738], ["O", 0.1521, 0.6402, 0.7526], ["O", 0.603, 0.6899, 0.5626], ["Mg", 0.0847, 0.6864, 0.5664], ["Mg", 0.9962, 0.5067, 0.9219], ["Mg", 0.2524, 0.2999, 0.8878], ["O", 0.9823, 0.1195, 0.8116], ["Mg", 0.0717, 0.8278, 0.7384], ["O", 0.8429, 0.9026, 0.8716], ["Mg", 0.1966, 0.3835, 0.6178], ["O", 0.9746, 0.9736, 0.7026], ["O", 0.2884, 0.6779, 0.577], ["Mg", 0.5191, 0.0414, 0.8297], ["Mg", 0.4807, 0.5824, 0.8343], ["O", 0.6121, 0.1909, 0.6119], ["O", 0.9507, 0.5442, 0.6899], ["O", 0.928, 0.4294, 0.7944], ["O", 0.2559, 0.2285, 0.975], ["Ga", 0.1385, 0.5884, 0.692], ["Mg", 0.3397, 0.7051, 0.7649], ["O", 0.0145, 0.9254, 0.5142], ["Mg", 0.9493, 0.3929, 0.5403], ["O", 0.6442, 0.0654, 0.9767], ["Ga", 0.0189, 0.1052, 0.5933], ["O", 0.1998, 0.319, 0.8156], ["O", 0.2068, 0.4554, 0.9485], ["Mg", 0.8068, 0.9714, 0.7412], ["O", 0.6012, 0.31, 0.8093], ["O", 0.5833, 0.2734, 0.5135], ["O", 0.8672, 0.782, 0.7605], ["O", 0.4757, 0.8671, 0.6278], ["O", 0.7118, 0.5119, 0.7382], ["O", 0.4087, 0.1417, 0.7697], ["Ga", 0.8548, 0.9069, 0.5524], ["O", 0.0233, 0.6903, 0.8472], ["Mg", 0.5131, 0.5226, 0.7131], ["Mg", 0.7238, 0.4646, 0.8042], ["Mg", 0.1986, 0.1083, 0.7908], ["O", 0.0182, 0.3501, 0.4709], ["O", 0.7719, 0.4402, 0.5665]]}, "definitions": "The barrier for holes is the channel's valence edge less the insulator's, and that for electrons is the insulator's conduction edge less the channel's. By our own rule, the glass's valence edge passes over one filled level for every 20 anions, which in oxides usually puts it 0.2 to 0.7 eV under the highest, and with nitrogen can put it further. Its conduction edge passes over up to as many empty levels that are spread over fewer than ten atoms.", "run_times": ["r²SCAN and HSE06 on the channel's crystal in our DFT code (8 atoms): 9 s on 16 vCPUs (AMD EPYC).", "melt, quench and vibrations of the glass with PET-MAD, 6 runs (129 atoms): 2,548 to 2,621 s each on 4 vCPUs (AMD EPYC).", "r²SCAN relaxation of the glass in our DFT code, 6 runs (129 atoms): 105 to 604 s each on 16 vCPUs (AMD EPYC, Intel Xeon).", "levels of the glass in our DFT code, once with HSE06 and twice with dielectric-dependent PBE0, 6 runs (129 atoms): 422 to 652 s each on 16 vCPUs (AMD EPYC, Intel Xeon).", "melt and quench of the insulator on the channel with PET-MAD, 10 runs (251 atoms): 547 to 1,607 s each on 16 vCPUs (AMD EPYC, Intel Xeon).", "r²SCAN relaxation of the stack in our DFT code, 10 runs (251 atoms): 83 to 375 s each on 16 vCPUs (AMD EPYC, Intel Xeon)."]}